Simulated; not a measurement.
{"formula": "AuScSnTe3", "space_group": "Cmcm", "property": "electric field gradients and quadrupole couplings", "method": {"name": "r²SCAN+rVV10", "program": "dft", "known_error": "These runs use's own PAW data, which differ from the ground state's."}, "notes": ["The gradients are for atoms at rest. Vzz is the tensor's principal value of largest size. A coupling is the size of eQVzz/h, for the isotope's tabulated quadrupole moment Q (Stone, IAEA, INDC(NDS)-0833, 2021). A site's number counts its element's sites in the structure's order.", "Spin–orbit coupling is left out, which can move the gradients at and beside Au, Sn and Te. In our tests it moved some heavy elements' by next to nothing, and Bi's in Bi₂Se₃ by over half."], "caution": "Some of these results are doubtful; see the notes after them.", "structure": {"cell": {"a": 4.131, "b": 14.685, "c": 11.037}, "sites": [["Au", "4c", 0, 0.4574, 0.25], ["Sc", "4a", 0, 0, 0], ["Sn", "4c", 0, 0.8055, 0.25], ["Te", "4c", 0, 0.0834, 0.25], ["Te", "8f", 0, 0.3586, 0.0381]], "relaxed_in": "r²SCAN+rVV10", "starting_structure": "a calculated one from the Open Quantum Materials Database"}, "values": {"sites": {"Au": {"Vzz_1e21_V_per_m2": 2.64, "asymmetry": 0.58, "Vzz_axis": "along a", "isotope": "197Au", "quadrupole_coupling_size_MHz": 34.9, "highest_NQR_line_MHz": 18.4}, "Sc": {"Vzz_1e21_V_per_m2": 1.97, "asymmetry": 0.96, "isotope": "45Sc", "quadrupole_coupling_size_MHz": 10.5, "highest_NQR_line_MHz": 2.02}, "Sn": {"Vzz_1e21_V_per_m2": -2.57, "asymmetry": 0.55}, "Te1": {"Vzz_1e21_V_per_m2": -19.2, "asymmetry": 0.25}, "Te2": {"Vzz_1e21_V_per_m2": 32.1, "asymmetry": 0.25}}}, "ground_state": {"method": "r²SCAN+rVV10", "program": "dft", "energy_above_hull_meV_per_atom": 88, "magnetic_order": "none"}, "notes_on_the_results": {"notes": ["By Löwdin's projections in the DFT code, Au's d orbitals hold 9.66 electrons, and dxy + dx²−y² − (dxz + dyz)/2 − dz² is +0.02, with z along the axis of Vzz. These counts move charge from anions to cations, so they compare only between sites with like neighbours, and to about 0.03 electron. A positive imbalance makes Vzz more positive, but uneven p orbitals, which aren't counted, often outweigh it.", "The gradient at Au is less sure than the known error says. Those of linear gold(I) were 11 to 38% too small, and those of square-planar gold(III) up to 1.9 mm/s off, most of all where the measured one is near zero.", "At Sc, Sn, Te1 and Te2, a coarser mesh of k-points may change the gradient by up to a quarter, or by 0.04 × 10²¹ V/m² where it is small.", "Where the asymmetry is near 1, Vzz's sign and axis say little."]}, "run_times": {"this_property": ["r²SCAN+rVV10 single point with electric field gradients (12 atoms, 648 k-points): 88 s on 4 vCPUs (Intel Xeon).", "r²SCAN+rVV10 single point with electric field gradients on a coarser k-mesh as a check (12 atoms, 288 k-points): 90 s on 4 vCPUs (Intel Xeon).", "r²SCAN+rVV10 single point (12 atoms, 288 k-points): 20 s on 16 vCPUs (AMD EPYC).", "Together these used 17 vCPU-minutes."]}}